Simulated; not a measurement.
{"subject": "A step of wet etching: the Si–Si bond of SiH₂(SiH₃)–SiH₃, attacked in water by H₂O₂ with NH₃, as an oxidant, with 3 further water molecules", "context": "The cluster is a free molecule that stands for one site of silicon, with no lattice to hold it. The etchant is met in the SC-1 clean. Clusters and etchants are crossed systematically, so this needn't be a workable etch, and one step's rate isn't a film's etch rate.", "cluster_smiles": "[SiH3][SiH2:1][SiH3:2]", "etchant_smiles": "[OH:3][OH:4].N", "numbered_atoms": "1 is the centre, 2 leaves it, and 3 or an atom like it attacks, and parts from 4. Protons on N, O, S and halogens are free to move, so the names are of the starting forms.", "total_charge": 0, "method": {"search": "A learned potential (OrbMol-v2), with a correction for the solvent that we fitted to DFT, searched at random for the complexes, intermediates and saddles, with protons passing directly or by way of the other molecules. It kept only paths on which the named etchant breaks the named bond, though a water may bind the centre too, and which leave the cluster's other bonds whole. So an attack by another of the molecules, on another bond or on a capping group may be faster. Most of that search ran on a quicker network that we taught to copy the potential, which then refined the lowest. All structures are closed shells, so no path by way of radicals, or of the solid's own electrons and holes, was searched.", "structures_and_vibrations": "B3LYP-D4 in PySCF, in a C-PCM continuum of water with SMD's radii (but at least 2 Å for metals), then converged the lowest candidates, followed each saddle downhill to both its ends by relaxations in short steps, and gave the vibrations, by differences of its forces. Its basis is def2-SVP on H to F, and def2-TZVP on heavier atoms without the main groups' f functions, with diffuse functions on N, chalcogens and halogens. Every structure, vibration and energy here is from DFT or beyond. ", "energies": "Final energies are single points by PySCF, in the def2-TZVPD basis with density fitting, in SMD's continuum of water at 25 °C, with SMD18's radii for Br and I and at least 2 Å for each metal. Elements past Kr have def2's scalar-relativistic core potentials, and there is no other relativity, no spin–orbit coupling and no counterpoise correction. The second continuum is C-PCM, with 1.2 times the van der Waals radii (1.32 Å for H, and at least 2.4 Å for metals) and no surface tensions. The values in a vacuum are on the same structures. There most ions with two or more negative charges don't bind their last electrons, which only the basis holds in. CCSD(T) is a composite estimate of its basis limit in a vacuum, with ωB97M-V's solvation energy added: Hartree–Fock in quadruple zeta, MP2's correlation extrapolated from triple and quadruple zeta (both by PySCF), and Psi4's DLPNO-CCSD(T) less its local MP2 in triple zeta, with its normal cut-offs, but for a tight one on pairs and looser ones on triples. The bases are jun-cc-pV(n+d)Z for H, B to F and Al to Cl, cc-pwCVnZ for the d block, and aug-cc-pwCVnZ less its highest diffuse shell for the heavier p block, with core potentials from Cu on. The d block's outer cores and the heavier p block's d shells are correlated, and other cores are frozen. On 14 small reactions of ours, the local approximation was 0.014 eV (0.6% of their mean size) from canonical CCSD(T) on average, and at most 0.04 eV (3%), and bound every complex a little too weakly.", "charges_and_bond_orders": "Charges, Wiberg's bond orders (both in intrinsic atomic orbitals) and frontier levels are ωB97M-V's in SMD. Atoms are numbered by their lines in that point's own structure, and angles are in degrees.", "free_energies": "A free energy adds to each method's energy the zero-point and thermal terms of a rigid rotor and harmonic oscillator, with Grimme's free-rotor entropy for soft modes, at 1 mol/L. Each state is the lowest arrangement that was found for it, with no symmetry number or entropy of conformers, so values are for one bond. Changes of conformer and of hydrogen bonds, the moves of protons away from an intermediate's centre or within the reactants' and products' complexes, and a metal's uptake of water are all taken to be fast.", "barriers_and_rates": "The barrier is the largest rise in free energy along the path, from the separate reactants, their complex, or any intermediate that is reached before that rise's top. B3LYP-D4, with estimated thermal terms, judges which minima off the path are so reached. But where such a minimum seemed deep enough to raise the barrier, and its way in lay within about 30 kJ/mol of that top, ωB97M-V at 25 °C settles it for all methods. Every method's barrier is along the path that is lowest by ωB97M-V, which needn't be its own lowest. Rates are Eyring's, with no tunnelling or recrossing. The continuum is that of pure water at 25 °C at every temperature, which is a rough stand-in for a hot or concentrated bath, and its own entropy is counted in the energy. Bringing molecules together costs a gas's entropy here, so a barrier from the separate reactants probably grows too fast with temperature, by roughly 15 kJ/mol in 100 K, and these rates give no reliable activation energy."}, "known_errors": "These calculations missed their check against measurements, in every method. On 31 measured rates of molecules in water, ωB97M-V's barriers are 13 kJ/mol (17%) off on average, which is over a hundredfold in rate. It orders 49 of 53 clearly different pairs of molecules' rates rightly, but its differences are about as far off as the measured ones are large. Against 19 etch rates of Si, Ge and their compounds, each taken as one site's barrier, it's 27 kJ/mol (30%) off, and orders only 16 of 21 clear pairs rightly, so it doesn't predict selectivities. Its 22 activation energies are 30 kJ/mol (51%) too low on average. No molecule tested an oxidation, fluoride's attack on Si, or any bond of Si or Ge but Si–O, and nothing tested HfO₂, ZrO₂, a low-k film or any III–V compound but AlN. For Si–Si and Si–H bonds, ωB97M-V's barriers are 4 kJ/mol (5%) off on average against five etch rates of silicon, in baths with no oxidant. In our oxidations by peroxides, ωB97M-V is on average 14 kJ/mol (about 12% of the barrier) above CCSD(T) at 100 highest saddles whose O–O is over 1.7 Å, by up to 49, but on average level with it at 292 shorter ones. So a barrier with a long O–O is probably too high, and its choice between two mechanisms with unlike O–O lengths is unreliable. The products' complex is the lowest oxidised form that was found, which may lie further steps beyond the last saddle. In our own tests, three new searches in place of the one, with an earlier and less thorough way of following them up, moved 102 barriers by 4 kJ/mol (6%) on average, 13 of them by over 10, and by at most 26. Converging and vibrating the structures again in a triple-zeta basis on every atom moved 21 smaller cases' barriers by 1.2 kJ/mol (1.4%) on average, and by at most 4. The forces leave out the grid's response. Adding it, on a finer grid, moved 34 structures' free energies by 0.3 kJ/mol on average (0.4% of a typical barrier), and by at most 3.", "separate_reactants": {"about": "The zero of every level is the cluster alone at 1 mol/L, and the etchant together with its waters at 1 mol/L, each in the continuum. That leaves out the coming together of NH₃ and H₂O₂ from a dilute bath, whose free energy is +3 kJ/mol by ωB97M-V at 1 mol/L, from three waters round each.", "cluster": {"centre": "Si2", "centre's_charge": 0.2, "centre's_neighbours": [{"atoms": "Si2–Si3", "group": "SiH₃, which leaves", "length_ang": 2.348, "bond_order": 1.01, "charge": 0.4}, {"atoms": "Si2–Si1", "group": "SiH₃", "length_ang": 2.347, "bond_order": 1.01, "charge": 0.4, "angle_from_the_leaving_atom": 111}, {"atoms": "Si2–H7", "group": "H", "length_ang": 1.489, "bond_order": 0.96, "charge": -0.11, "angle_from_the_leaving_atom": 110}, {"atoms": "Si2–H8", "group": "H", "length_ang": 1.489, "bond_order": 0.96, "charge": -0.11, "angle_from_the_leaving_atom": 110}], "highest_filled_eV": -9.796, "lowest_empty_eV": 1.121}, "etchant_with_its_waters": {"molecules": "H₂O₂ + NH₃ + 3 H₂O", "highest_filled_eV": -10.094}}, "mechanism": "oxidation in several steps", "lowest_path_found": [{"point": "the reactants' complex", "molecules": "Si₃H₈ + H₂O₂ + NH₃ + 3 H₂O", "free_energy_at_25_C_kJ_per_mol": {"ωB97M-V": 28.0, "PBE0-D3(BJ)": 26.8, "r²SCAN-D4": 27.8, "LC-ωPBE-D3(BJ)": 26.1, "CCSD(T)": 30.2, "ωB97M-V in C-PCM": 37.3}, "energy_without_thermal_terms_by_ωB97M-V_kJ_per_mol": -23.7, "centre": "Si2", "centre's_charge": 0.19, "centre's_neighbours": [{"atoms": "Si2–Si3", "group": "SiH₃, which leaves", "length_ang": 2.347, "bond_order": 1.01, "charge": 0.39}, {"atoms": "Si2–Si1", "group": "SiH₃", "length_ang": 2.348, "bond_order": 1.01, "charge": 0.4, "angle_from_the_leaving_atom": 110}, {"atoms": "Si2–H13", "group": "H", "length_ang": 1.49, "bond_order": 0.96, "charge": -0.11, "angle_from_the_leaving_atom": 109}, {"atoms": "Si2–H14", "group": "H", "length_ang": 1.486, "bond_order": 0.96, "charge": -0.11, "angle_from_the_leaving_atom": 110}], "imaginary_modes_counted_as_real_per_cm": ["7i"]}, {"point": "saddle 1", "what": "Between the two ends of its descents, Si2–O5 forms and H21 moves from O5 to N6.", "unstable_mode_per_cm": "85i", "that_mode_mostly_changes": ["Si2–O5"], "free_energy_at_25_C_kJ_per_mol": {"ωB97M-V": 63.2, "PBE0-D3(BJ)": 65.6, "r²SCAN-D4": 57.8, "LC-ωPBE-D3(BJ)": 67.3, "CCSD(T)": 71.5, "ωB97M-V in C-PCM": 68.1}, "energy_without_thermal_terms_by_ωB97M-V_kJ_per_mol": 0.2, "centre": "Si2", "centre's_charge": 0.28, "centre's_neighbours": [{"atoms": "Si2–Si3", "group": "SiH₃, which leaves", "length_ang": 2.343, "bond_order": 0.99, "charge": 0.39}, {"atoms": "Si2–Si1", "group": "SiH₃", "length_ang": 2.345, "bond_order": 0.99, "charge": 0.38, "angle_from_the_leaving_atom": 117}, {"atoms": "Si2–O5", "group": "O(O)", "length_ang": 2.305, "bond_order": 0.16, "charge": -0.53, "hydrogen_bonds_accepted": 2, "angle_from_the_leaving_atom": 85}, {"atoms": "Si2–H13", "group": "H", "length_ang": 1.485, "bond_order": 0.94, "charge": -0.13, "angle_from_the_leaving_atom": 118}, {"atoms": "Si2–H14", "group": "H", "length_ang": 1.532, "bond_order": 0.84, "charge": -0.22, "angle_from_the_leaving_atom": 98}], "other_changing_bonds": [{"atoms": "O5–H21", "length_ang": 1.531, "bond_order": 0.19}, {"atoms": "N6–H21", "length_ang": 1.096, "bond_order": 0.67}]}, {"point": "intermediate 1", "what": "an adduct", "molecules": "Si₃H₉O₂⁻ + NH₄⁺ + 3 H₂O", "free_energy_at_25_C_kJ_per_mol": {"ωB97M-V": 56.9, "PBE0-D3(BJ)": 59.7, "r²SCAN-D4": 51.6, "LC-ωPBE-D3(BJ)": 63.0, "CCSD(T)": 65.4, "ωB97M-V in C-PCM": 61.8}, "energy_without_thermal_terms_by_ωB97M-V_kJ_per_mol": -6.8, "centre": "Si2", "centre's_charge": 0.36, "centre's_neighbours": [{"atoms": "Si2–Si3", "group": "SiH₃, which leaves", "length_ang": 2.346, "bond_order": 0.98, "charge": 0.35}, {"atoms": "Si2–Si1", "group": "SiH₃", "length_ang": 2.356, "bond_order": 0.95, "charge": 0.34, "angle_from_the_leaving_atom": 117}, {"atoms": "Si2–O5", "group": "O(O)", "length_ang": 1.995, "bond_order": 0.29, "charge": -0.54, "hydrogen_bonds_accepted": 2, "angle_from_the_leaving_atom": 92}, {"atoms": "Si2–H13", "group": "H", "length_ang": 1.493, "bond_order": 0.91, "charge": -0.16, "angle_from_the_leaving_atom": 120}, {"atoms": "Si2–H14", "group": "H", "length_ang": 1.565, "bond_order": 0.77, "charge": -0.27, "angle_from_the_leaving_atom": 91}]}, {"point": "saddle 2", "what": "Between the two ends of its descents, Si3–O4 forms, Si2–Si3 breaks and O4–O5 breaks.", "unstable_mode_per_cm": "456i", "that_mode_mostly_changes": ["O4–O5", "Si3–O4"], "free_energy_at_25_C_kJ_per_mol": {"ωB97M-V": 86.0, "PBE0-D3(BJ)": 79.0, "r²SCAN-D4": 55.2, "LC-ωPBE-D3(BJ)": 106.4, "CCSD(T)": 85.4, "ωB97M-V in C-PCM": 90.6}, "energy_without_thermal_terms_by_ωB97M-V_kJ_per_mol": 27.4, "centre": "Si2", "centre's_charge": 0.49, "centre's_neighbours": [{"atoms": "Si2–Si3", "group": "SiH₃, which leaves", "length_ang": 2.46, "bond_order": 0.71, "charge": 0.31}, {"atoms": "Si2–Si1", "group": "SiH₃", "length_ang": 2.351, "bond_order": 0.98, "charge": 0.33, "angle_from_the_leaving_atom": 103}, {"atoms": "Si2–O4", "group": "O(O)", "length_ang": 1.806, "bond_order": 0.48, "charge": -0.57, "hydrogen_bonds_accepted": 1, "angle_from_the_leaving_atom": 72}, {"atoms": "Si2–H13", "group": "H", "length_ang": 1.537, "bond_order": 0.8, "charge": -0.22, "angle_from_the_leaving_atom": 87}, {"atoms": "Si2–H14", "group": "H", "length_ang": 1.511, "bond_order": 0.84, "charge": -0.2, "angle_from_the_leaving_atom": 147}], "other_changing_bonds": [{"atoms": "Si3–O4", "length_ang": 2.55, "bond_order": 0.16}, {"atoms": "O4–O5", "length_ang": 1.599, "bond_order": 0.82}]}, {"point": "the products' complex", "molecules": "Si₂H₆O + SiH₃O⁻ + NH₄⁺ + 3 H₂O", "free_energy_at_25_C_kJ_per_mol": {"ωB97M-V": -461.4, "PBE0-D3(BJ)": -444.4, "r²SCAN-D4": -459.2, "LC-ωPBE-D3(BJ)": -454.0, "CCSD(T)": -465.1, "ωB97M-V in C-PCM": -459.5}, "energy_without_thermal_terms_by_ωB97M-V_kJ_per_mol": -528.2, "centre": "Si2", "centre's_charge": 0.86, "centre's_neighbours": [{"atoms": "Si2–Si3", "group": "SiH₃(O), which leaves", "length_ang": 4.234, "bond_order": 0, "charge": 1.0}, {"atoms": "Si2–Si1", "group": "SiH₃", "length_ang": 2.354, "bond_order": 0.96, "charge": 0.33}, {"atoms": "Si2–O4", "group": "OH", "length_ang": 1.655, "bond_order": 0.77, "charge": -0.92, "hydrogen_bonds_accepted": 1}, {"atoms": "Si2–H13", "group": "H", "length_ang": 1.49, "bond_order": 0.9, "charge": -0.18}, {"atoms": "Si2–H14", "group": "H", "length_ang": 1.486, "bond_order": 0.93, "charge": -0.16}]}], "barrier": {"at_25_C_kJ_per_mol": {"ωB97M-V": 86.0, "PBE0-D3(BJ)": 79.0, "r²SCAN-D4": 57.8, "LC-ωPBE-D3(BJ)": 106.4, "CCSD(T)": 85.4, "ωB97M-V in C-PCM": 90.6}, "range_over_the_methods_kJ_per_mol": 48.6, "that_range_as_percent_of_ωB97M-V's_barrier": 56, "by_ωB97M-V_it_runs": "from the separate reactants to saddle 2", "its_parts_by_ωB97M-V_kJ_per_mol": {"energy_in_a_vacuum": 41.4, "the_continuum": -14.0, "zero_point_energy": 5.6, "thermal_enthalpy": 0.7, "minus_T_times_entropy": 52.4}, "the_same_rise_by_the_structures'_B3LYP-D4_kJ_per_mol": 89.8}, "rates": [{"celsius": 25, "barrier_by_ωB97M-V_kJ_per_mol": 86.0, "log10_of_the_rate_per_second_with_1_mol_per_L_of_etchant_with_its_parts_together": {"ωB97M-V": -2.3, "PBE0-D3(BJ)": -1.0, "r²SCAN-D4": 2.7, "LC-ωPBE-D3(BJ)": -5.8, "CCSD(T)": -2.2, "ωB97M-V in C-PCM": -3.1}}, {"celsius": 80, "barrier_by_ωB97M-V_kJ_per_mol": 95.9, "log10_of_the_rate_per_second_with_1_mol_per_L_of_etchant_with_its_parts_together": {"ωB97M-V": -1.3, "PBE0-D3(BJ)": -0.3, "r²SCAN-D4": 2.8, "LC-ωPBE-D3(BJ)": -4.3, "CCSD(T)": -1.2, "ωB97M-V in C-PCM": -2.0}}], "another_path": {"mechanism": "oxidation in several steps", "points": ["the reactants' complex", {"point": "held point 1", "what": "No clearly lower saddle was found for this part, in which Si3–O4 forms. So B3LYP-D4 held that bond at a series of lengths, and relaxed each structure from its neighbour, starting from an arrangement that the learned potential had searched for. All of that scan lies under a minimum with the bond whole, in another arrangement, so this is that minimum, with the bond held. Any barrier between the two arrangements isn't counted.", "scan's_lengths_ang": [2.35, 2.36, 2.52], "scan's_B3LYP-D4_energies_above_a_minimum_with_the_bond_whole_kJ_per_mol": [-1.0, -0.9, -2.4], "free_energy_at_25_C_kJ_per_mol": {"ωB97M-V": 55.0, "PBE0-D3(BJ)": 53.1, "r²SCAN-D4": 49.4, "LC-ωPBE-D3(BJ)": 54.8, "CCSD(T)": 63.2, "ωB97M-V in C-PCM": 60.3}, "energy_without_thermal_terms_by_ωB97M-V_kJ_per_mol": -3.0, "centre": "Si2", "centre's_charge": 0.18, "centre's_neighbours": [{"atoms": "Si2–Si3", "group": "SiH₃(O), which leaves", "length_ang": 2.347, "bond_order": 0.98, "charge": 0.45}, {"atoms": "Si2–Si1", "group": "SiH₃", "length_ang": 2.348, "bond_order": 1.01, "charge": 0.39, "angle_from_the_leaving_atom": 109}, {"atoms": "Si2–H13", "group": "H", "length_ang": 1.486, "bond_order": 0.95, "charge": -0.12, "angle_from_the_leaving_atom": 115}, {"atoms": "Si2–H14", "group": "H", "length_ang": 1.492, "bond_order": 0.96, "charge": -0.12, "angle_from_the_leaving_atom": 109}], "other_changing_bonds": [{"atoms": "Si3–O4", "length_ang": 2.344, "bond_order": 0.16}]}, {"point": "intermediate 2", "what": "an intermediate with the bond whole", "molecules": "Si₃H₉O₂⁻ + NH₄⁺ + 3 H₂O", "free_energy_at_25_C_kJ_per_mol": {"ωB97M-V": 50.7, "PBE0-D3(BJ)": 49.9, "r²SCAN-D4": 44.8, "LC-ωPBE-D3(BJ)": 52.9, "CCSD(T)": 58.6, "ωB97M-V in C-PCM": 55.4}, "energy_without_thermal_terms_by_ωB97M-V_kJ_per_mol": -11.0, "centre": "Si2", "centre's_charge": 0.15, "centre's_neighbours": [{"atoms": "Si2–Si3", "group": "SiH₃(O), which leaves", "length_ang": 2.363, "bond_order": 0.94, "charge": 0.51}, {"atoms": "Si2–Si1", "group": "SiH₃", "length_ang": 2.348, "bond_order": 1.01, "charge": 0.38, "angle_from_the_leaving_atom": 108}, {"atoms": "Si2–H13", "group": "H", "length_ang": 1.49, "bond_order": 0.95, "charge": -0.13, "angle_from_the_leaving_atom": 118}, {"atoms": "Si2–H14", "group": "H", "length_ang": 1.493, "bond_order": 0.96, "charge": -0.12, "angle_from_the_leaving_atom": 109}]}, {"point": "saddle 3", "what": "Between the two ends of its descents, Si2–O5 forms, Si2–Si3 breaks, O4–O5 breaks and H22 moves from N6 to O4.", "unstable_mode_per_cm": "539i", "that_mode_mostly_changes": ["O4–O5", "Si2–O5"], "free_energy_at_25_C_kJ_per_mol": {"ωB97M-V": 90.8, "PBE0-D3(BJ)": 79.9, "r²SCAN-D4": 46.1, "LC-ωPBE-D3(BJ)": 117.4, "CCSD(T)": 82.8, "ωB97M-V in C-PCM": 95.7}, "energy_without_thermal_terms_by_ωB97M-V_kJ_per_mol": 28.8, "centre": "Si2", "centre's_charge": 0.15, "centre's_neighbours": [{"atoms": "Si2–Si3", "group": "SiH₃(O), which leaves", "length_ang": 2.481, "bond_order": 0.67, "charge": 0.68}, {"atoms": "Si2–Si1", "group": "SiH₃", "length_ang": 2.349, "bond_order": 1.0, "charge": 0.37, "angle_from_the_leaving_atom": 106}, {"atoms": "Si2–O5", "group": "O(O)(Si)", "length_ang": 2.53, "bond_order": 0.19, "charge": -0.6, "hydrogen_bonds_accepted": 1, "angle_from_the_leaving_atom": 42}, {"atoms": "Si2–H13", "group": "H", "length_ang": 1.496, "bond_order": 0.94, "charge": -0.12, "angle_from_the_leaving_atom": 103}, {"atoms": "Si2–H14", "group": "H", "length_ang": 1.492, "bond_order": 0.94, "charge": -0.14, "angle_from_the_leaving_atom": 127}], "other_changing_bonds": [{"atoms": "O4–O5", "length_ang": 1.672, "bond_order": 0.75}]}, "the products' complex"], "barrier_at_25_C_kJ_per_mol": {"ωB97M-V": 90.8, "PBE0-D3(BJ)": 79.9, "r²SCAN-D4": 49.4, "LC-ωPBE-D3(BJ)": 117.4, "CCSD(T)": 82.8, "ωB97M-V in C-PCM": 95.7}}, "net_reaction": {"about": "That bond's reaction with the neutral reagent, between separate molecules in the continuum with no explicit water, each at 1 mol/L but for water, which is pure. The path's own products may differ from these, as by taking up water. Against eight measured equilibria, ωB97M-V's net reactions are 28 kJ/mol (109%) too favourable for the four in which HF replaces a borate's OH, and 6 (47%) off on average for the rest.", "smiles": "OO + [SiH3][SiH2][SiH3] >> O + [SiH3]O[SiH2][SiH3]", "free_energy_at_25_C_kJ_per_mol": {"ωB97M-V": -490.0, "PBE0-D3(BJ)": -463.2, "r²SCAN-D4": -476.5, "LC-ωPBE-D3(BJ)": -479.0, "CCSD(T)": -498.5, "ωB97M-V in C-PCM": -492.0}, "energy_without_thermal_terms_by_ωB97M-V_kJ_per_mol": -505.6}, "other_saddles_or_held_points": {"about": "These are the structures' own B3LYP-D4 energies, with no thermal terms, above the reactants' complex. None is on the paths above.", "list": [{"between": ["the reactants' complex", "the products' complex"], "is_a_saddle": true, "energy_kJ_per_mol": 51.4, "changing_bonds_ang": ["Si–Si 2.51", "Si–O 2.68", "O–O 1.59"]}]}, "starts_in_the_search": 8289, "series": ["Si–SiH₃, with H or SiH₃ on the centre, in which what changes is the number of SiH₃ groups on the centre", "Si(SiH₃)–SiH₃, with H or OH on the centre, in which what changes is the number of OH groups on the centre", "Si(SiH₃)–SiH₃, with H or F on the centre, in which what changes is the number of F groups on the centre", "MH₂ with two M′H₃ groups, one of which leaves, in which what changes is the elements M and M′", "SiH₂(SiH₃)–SiH₃ with each etchant"], "structures_ang": {"the separate cluster": ["Si 0.111 -1.782 0.814", "Si -0.860 0.305 0.353", "Si 0.521 1.559 -1.073", "H 0.327 -2.533 -0.451", "H 1.427 -1.596 1.481", "H -0.759 -2.597 1.703", "H -2.189 0.105 -0.289", "H -1.071 1.049 1.626", "H -0.070 2.893 -1.359", "H 0.709 0.839 -2.360", "H 1.854 1.757 -0.445"], "the reactants' complex": ["Si 2.306 -1.629 -2.019", "Si 0.551 -1.922 -0.487", "Si -1.510 -1.800 -1.604", "O -1.627 2.679 1.250", "O -1.755 1.586 0.315", "N -2.209 -0.427 1.979", "O 0.747 2.184 2.416", "O 2.480 1.724 0.357", "O 0.385 1.849 -1.359", "H 2.088 -0.400 -2.826", "H 3.616 -1.509 -1.325", "H 2.366 -2.792 -2.944", "H 0.684 -3.261 0.154", "H 0.623 -0.893 0.582", "H -2.647 -2.094 -0.693", "H -1.533 -2.790 -2.714", "H -1.703 -0.445 -2.182", "H 1.421 1.979 1.718", "H -1.941 0.775 0.932", "H -1.330 -0.821 2.325", "H -2.738 -1.201 1.570", "H -2.733 -0.110 2.797", "H -0.733 2.517 1.666", "H 0.664 1.367 2.932", "H 1.781 1.678 -0.344", "H 2.857 0.833 0.406", "H -0.404 1.676 -0.787", "H 0.295 1.247 -2.113"], "saddle 1": ["Si -2.196 0.487 1.902", "Si -0.266 1.818 1.927", "Si 0.019 3.310 0.144", "O 1.851 0.482 0.103", "O 0.454 0.219 0.431", "N -0.739 -0.161 -1.872", "O 2.375 -1.385 -1.874", "O 0.133 -2.922 -1.455", "O 0.267 -2.286 1.173", "H -3.398 1.370 1.924", "H -2.332 -0.410 0.723", "H -2.269 -0.370 3.120", "H 0.950 1.320 2.621", "H -0.742 2.823 2.981", "H 1.364 3.954 0.177", "H -0.977 4.417 0.242", "H -0.144 2.698 -1.201", "H 2.049 -0.197 -0.590", "H -1.723 0.119 -1.862", "H -0.668 -1.183 -2.004", "H -0.258 0.078 -0.917", "H -0.265 0.315 -2.645", "H 1.644 -2.043 -1.790", "H 3.185 -1.882 -1.685", "H 0.054 -3.867 -1.652", "H 0.153 -2.841 -0.464", "H 1.098 -2.555 1.594", "H 0.382 -1.306 0.949"], "intermediate 1": ["Si -2.157 0.480 1.869", "Si -0.124 1.669 1.782", "Si 0.066 3.324 0.130", "O 1.897 0.439 0.189", "O 0.490 0.244 0.529", "N -0.778 -0.181 -1.830", "O 2.328 -1.316 -1.883", "O 0.107 -2.888 -1.469", "O 0.248 -2.341 1.182", "H -3.277 1.459 1.750", "H -2.392 -0.568 0.834", "H -2.321 -0.187 3.194", "H 1.065 1.316 2.613", "H -0.683 2.706 2.813", "H 1.127 4.323 0.459", "H -1.210 4.096 0.055", "H 0.352 2.840 -1.252", "H 2.032 -0.204 -0.556", "H -1.769 0.078 -1.807", "H -0.681 -1.207 -1.938", "H -0.301 0.084 -0.915", "H -0.324 0.293 -2.618", "H 1.619 -1.998 -1.809", "H 3.158 -1.796 -1.745", "H -0.041 -3.814 -1.712", "H 0.128 -2.852 -0.477", "H 1.070 -2.634 1.603", "H 0.372 -1.365 1.011"], "saddle 2": ["Si -1.096 -2.448 -0.063", "Si -1.967 -0.508 0.939", "Si -0.717 -0.355 3.052", "O -0.773 0.840 0.800", "O -0.759 1.717 -0.537", "N 2.005 0.455 0.267", "O 1.547 3.254 -0.347", "O -0.405 0.220 -2.793", "O 2.079 -0.788 -2.275", "H 0.298 -2.281 -0.560", "H -1.904 -2.931 -1.222", "H -1.058 -3.567 0.924", "H -3.092 -1.172 1.749", "H -2.893 0.178 -0.037", "H 0.764 -0.163 3.094", "H -1.292 0.694 3.948", "H -0.971 -1.660 3.741", "H 2.105 -0.067 -0.635", "H -1.619 2.167 -0.461", "H 2.627 0.064 0.980", "H 1.014 0.412 0.585", "H 2.219 1.455 0.104", "H 0.660 2.841 -0.463", "H 1.792 3.574 -1.228", "H -0.612 0.727 -1.970", "H -1.137 -0.406 -2.900", "H 1.162 -0.502 -2.518", "H 2.020 -1.750 -2.173"], "the products' complex": ["Si 1.887 -2.651 0.403", "Si 2.177 -1.155 -1.391", "Si 1.489 1.284 2.000", "O 0.990 -0.001 -1.405", "O 0.368 0.941 0.885", "N -1.639 -0.816 0.997", "O -1.496 2.683 0.182", "O -1.641 -0.872 -1.861", "O -3.007 1.529 -1.769", "H 0.509 -3.214 0.389", "H 2.090 -1.973 1.711", "H 2.855 -3.777 0.308", "H 3.531 -0.537 -1.311", "H 2.088 -1.884 -2.683", "H 1.495 2.734 2.364", "H 2.866 0.954 1.525", "H 1.278 0.526 3.270", "H 0.757 0.418 -0.495", "H -2.491 -0.401 1.385", "H -0.821 -0.129 1.078", "H -1.773 -1.005 -0.021", "H -1.435 -1.689 1.493", "H -1.060 3.504 -0.091", "H -0.753 2.063 0.450", "H -2.150 -0.028 -1.929", "H -0.702 -0.584 -1.823", "H -2.453 2.000 -1.093", "H -2.957 2.079 -2.566"], "held point 1": ["Si -1.868 2.735 -0.182", "Si -1.155 0.817 -1.335", "Si -2.433 -1.013 -0.609", "O -0.422 -1.536 0.476", "O -0.576 -2.800 1.180", "N 1.774 -1.931 -0.931", "O 3.433 0.322 -0.435", "O 1.988 1.873 1.288", "O 0.088 0.244 2.324", "H -3.307 2.994 -0.458", "H -1.100 3.947 -0.579", "H -1.710 2.553 1.286", "H 0.314 0.673 -1.158", "H -1.402 1.049 -2.788", "H -2.158 -2.375 -1.144", "H -3.730 -0.687 -1.334", "H -2.896 -0.991 0.801", "H 2.429 -1.133 -0.765", "H -1.027 -3.359 0.522", "H 0.858 -1.772 -0.365", "H 1.560 -1.988 -1.932", "H 2.223 -2.805 -0.643", "H 2.930 0.897 0.198", "H 4.267 0.120 0.015", "H 1.545 2.587 0.805", "H 1.253 1.311 1.655", "H -0.136 -0.452 1.626", "H -0.740 0.720 2.483"], "intermediate 2": ["Si -1.882 2.723 -0.195", "Si -1.109 0.812 -1.321", "Si -2.324 -1.050 -0.521", "O -0.586 -1.540 0.389", "O -0.692 -2.784 1.139", "N 1.767 -1.907 -0.921", "O 3.421 0.312 -0.415", "O 2.003 1.883 1.303", "O 0.109 0.209 2.295", "H -3.358 2.853 -0.345", "H -1.266 3.981 -0.702", "H -1.585 2.630 1.260", "H 0.375 0.781 -1.199", "H -1.415 1.002 -2.770", "H -2.242 -2.404 -1.153", "H -3.600 -0.597 -1.274", "H -2.926 -1.004 0.844", "H 2.412 -1.103 -0.725", "H -0.898 -3.437 0.445", "H 0.836 -1.753 -0.428", "H 1.612 -1.980 -1.931", "H 2.195 -2.778 -0.590", "H 2.933 0.901 0.218", "H 4.256 0.100 0.029", "H 1.556 2.589 0.813", "H 1.273 1.306 1.652", "H -0.168 -0.441 1.590", "H -0.699 0.698 2.514"], "saddle 3": ["Si -2.035 -2.031 2.324", "Si -1.006 0.077 2.205", "Si -2.121 1.259 0.331", "O 0.137 1.857 -1.420", "O -0.388 1.101 -0.025", "N 2.688 1.701 -0.460", "O 3.085 -1.080 -0.081", "O 0.479 -1.379 -0.864", "O -0.227 -0.258 -3.285", "H -1.777 -2.749 3.605", "H -3.511 -1.923 2.161", "H -1.526 -2.897 1.222", "H -1.444 0.865 3.399", "H 0.458 -0.151 2.379", "H -2.645 0.578 -0.895", "H -3.381 1.070 1.201", "H -2.202 2.748 0.206", "H -0.049 1.154 -2.086", "H 2.921 0.690 -0.319", "H 3.387 2.133 -1.072", "H 2.700 2.183 0.445", "H 1.723 1.784 -0.894", "H 3.676 -1.492 -0.729", "H 2.172 -1.321 -0.372", "H -0.053 -2.101 -0.494", "H 0.119 -0.543 -0.470", "H -1.162 -0.417 -3.483", "H -0.021 -0.857 -2.532"]}, "run_times": ["search by a learned potential (OrbMol-v2) plus a model of solvation (28 atoms): 784 s on 32 vCPUs (AMD EPYC).", "convergence of saddles, with the descents to their ends, by B3LYP-D4 in C-PCM water, in PySCF, 9 runs (28 atoms): 155 to 1,001 s each on 8 vCPUs (AMD EPYC, Intel Xeon).", "relaxation of the lowest candidates by B3LYP-D4 in C-PCM water, in PySCF, 5 runs (28 atoms): 102 to 554 s each on 8 vCPUs (AMD EPYC, Intel Xeon).", "vibrations by B3LYP-D4 in C-PCM water, in PySCF, 11 runs (17 to 28 atoms): 131 to 1,334 s each on 16 vCPUs (AMD EPYC, Intel Xeon).", "def2-TZVPD single points in PySCF, in four functionals in SMD water, and in ωB97M-V also in C-PCM and a vacuum, 16 runs (3 to 28 atoms): 18 to 1,476 s each on 4 vCPUs (AMD EPYC, Intel Xeon).", "search by a learned potential (OrbMol-v2) plus a model of solvation, 5 runs (11 to 28 atoms): 46 to 508 s each on 16 vCPUs (AMD EPYC, Intel Xeon).", "relaxed scan of a bond by B3LYP-D4 in C-PCM water, in PySCF (28 atoms): 219 s on 8 vCPUs (Intel Xeon).", "relaxation of the lowest candidates by B3LYP-D4 in C-PCM water, in PySCF, 9 runs (3 to 17 atoms): 17 to 203 s each on 4 vCPUs (AMD EPYC).", "vibrations by B3LYP-D4 in C-PCM water, in PySCF, 4 runs (3 to 12 atoms): 7 to 183 s each on 4 vCPUs (AMD EPYC).", "search by a learned potential (OrbMol-v2) plus a model of solvation, 2 runs (3 to 4 atoms): 10 to 60 s each on 4 vCPUs (AMD EPYC)."]}